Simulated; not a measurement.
{"material": "VNi₂Ga on H-terminated diamond(111)", "family": "contacts to diamond", "design": {"semiconductor": "diamond", "face": "(111)", "contact": "VNi2Ga", "termination": "H"}, "name": "VNi₂Ga on H-terminated diamond(111)", "semiconductor": "diamond", "semiconductor_face": "(111)", "contact": "VNi2Ga", "contact_structure": "relaxed from COD 1522462", "contact_space_group": "Fm-3m", "spin": "none, so any magnetic order is left out", "terminating_element": "H", "segregated_element": null, "method": "Periodic cells of alternating semiconductor and contact, each with two interfaces and its own orientation of the contact, which takes the strain. The learned potential PET-MAD chose each cell's endings and arrangement. Our DFT code then relaxed all but the semiconductor's middle in r²SCAN (PAW, 480 eV). A barrier joins r²SCAN's Fermi level to the bulk's HSE06 band edges through the electrostatic potential in that middle, with spin–orbit coupling in the valence edge. It and the interface energy are means of the cell's two interfaces. The interface energy is against the bulk semiconductor and the strained contact, whose strain energy is the learned potential's, at the chemical potentials given, which are in the middle of any range that is left free, and against the pure element for any added atoms. That with no reservoir has each cell at the potentials that favour it least, of those that the two crystals allow. A relaxation has settled once its forces are under 0.12 eV/Å and the next step promises under 0.03 eV, or once they are under 0.35 eV/Å and two steps have gained under 0.03 eV.", "check_against_measurements": {"summary": "This method failed its comparison with measurements on such contacts. Against published hole barriers of 38 contacts on bare or terminated diamond, it was 0.62 eV off (root mean square), and 0.31 eV too high on average. The difference between two contacts or terminations was 0.66 eV off, which ties with the 0.67 eV of predicting none. Compounds and interface energies are unchecked. That comparison came before terminated faces were made to keep their order, and a rerun of most of those cases was no better. The calculated gap is 5.30 eV, against a measured 5.47 (as quoted by Baumann and Nemanich, Journal of Applied Physics 83, 2072, 1998). So these values are this method's, and aren't known to be a real contact's.", "properties": {}}, "notes": ["every interface is clean and at 0 K; the search lets the outer 3 to 4 Å of each crystal mix, which for a reactive metal can take up most or all of the contact, as that may be only 11 Å thick", "the search is short and can miss the lowest arrangement, and the barriers have no image lowering or band bending", "the k-mesh is shifted to leave out the zone's centre, so states at a band's very edge aren't sampled; a negative barrier means that the Fermi level lies in the band, and its size is rough", "VASP supplied the band edges' small steps from the k-mesh to the true extrema, and the spin–orbit shift", "each face has one terminating atom for each of its outer atoms, and the search favoured arrangements that keep that layer on it under the contact"], "caution": "Some of these results are doubtful; see the notes after them.", "electron_barrier_eV": 4.81, "hole_barrier_eV": 0.49, "hse06_band_gap_eV": 5.3, "interface_energy_J_per_m2": 0.04, "interface_energy_with_no_reservoir_J_per_m2": 0.55, "values_are": "means over the cells", "cells_without_a_result": 0, "barrier_standard_error_eV": 0.1, "barrier_standard_error_is": "from the 0.14 eV by which such a contact's cells usually scatter", "chemical_potentials_against_the_elements_eV": {"C": 0.0, "V": -0.41, "Ni": -0.2, "Ga": -0.41}, "cells": [{"contact_face": "(111)", "contact_strains_percent": [-5.3, -5.3], "area_angstrom2": 38.4, "formula": "C140H14Ga15Ni24V12", "electron_barrier_eV": 4.8, "hole_barrier_eV": 0.5, "interface_energy_J_per_m2": 0.04, "k_mesh": [6, 6, 1], "largest_force_eV_per_angstrom": 0.186, "relaxation_settled": true, "thickest_mixed_layer_angstrom": 0.0, "contact_atoms": 51, "contact_atoms_over_3.6_angstrom_from_the_semiconductors": 51, "structure_from_the_learned_potential": {"lattice_angstrom": [[-1.259, 6.541, 0.0], [-5.035, -4.361, 0.0], [-0.557, -1.14, 40.998]], "species": ["Ni", "Ni", "Ni", "V", "V", "V", "Ni", "Ni", "Ni", "Ga", "Ga", "Ga", "H", "H", "H", "H", "H", "H", "H", "C", "C", "C", "C", "C", "C", "C", "C", "C", "C", "C", "C", "C", "C", "C", "C", "C", "C", "C", "C", "C", "C", "C", "C", "C", "C", "C", "C", "C", "C", "C", "C", "C", "C", "C", "C", "C", "C", "C", "C", "C", "C", "C", "C", "C", "C", "C", "C", "C", "C", "C", "C", "C", "C", "C", "C", "C", "C", "C", "C", "C", "C", "C", "C", "C", "C", "C", "C", "C", "C", "C", "C", "C", "C", "C", "C", "C", "C", "C", "C", "C", "C", "C", "C", "C", "C", "C", "C", "C", "C", "C", "C", "C", "C", "C", "C", "C", "C", "C", "C", "C", "C", "C", "C", "C", "C", "C", "C", "C", "C", "C", "C", "C", "C", "C", "C", "C", "C", "C", "C", "C", "C", "C", "C", "C", "C", "C", "C", "C", "C", "C", "C", "C", "C", "C", "C", "C", "C", "C", "C", "H", "H", "H", "H", "H", "H", "H", "Ga", "Ga", "Ga", "Ni", "Ni", "Ni", "V", "V", "V", "Ni", "Ni", "Ni", "Ga", "Ga", "Ga", "Ni", "Ni", "Ni", "V", "V", "V", "Ni", "Ni", "Ni", "Ga", "Ga", "Ga", "Ni", "Ni", "Ni", "V", "V", "V", "Ni", "Ni", "Ni", "Ga", "Ga", "Ga"], "cartesian_positions_angstrom": [[-3.344, -1.032, -15.131], [-1.881, 2.372, -15.118], [-5.56, 1.932, -15.116], [-3.794, 3.462, -13.94], [-1.446, 0.075, -13.94], [-5.555, -0.265, -13.937], [-4.854, -2.543, -13.674], [-3.596, 1.092, -13.662], [-2.34, 4.725, -12.595], [-1.875, 2.339, -12.557], [-3.379, -1.023, -12.559], [-5.542, 1.956, -12.555], [-5.025, -1.453, -9.552], [-1.245, 0.724, -9.553], [-1.26, 5.093, -9.551], [-5.029, 2.902, -9.552], [-3.772, 0.728, -9.557], [-2.502, 2.91, -9.55], [-2.507, -1.452, -9.553], [-5.032, -1.455, -8.452], [-1.254, 0.727, -8.452], [-1.256, 5.09, -8.451], [-5.031, 2.908, -8.451], [-2.514, 2.908, -8.45], [-3.774, 0.729, -8.455], [-2.511, -1.451, -8.453], [-1.254, 3.636, -7.962], [-5.031, -2.908, -7.964], [-5.032, 1.455, -7.964], [-3.773, 3.637, -7.964], [-2.513, 1.452, -7.965], [-3.772, -0.727, -7.966], [-1.254, -0.725, -7.961], [-1.257, 3.634, -6.42], [-3.773, -0.725, -6.419], [-5.032, -2.906, -6.421], [-5.033, 1.453, -6.42], [-2.514, 1.452, -6.42], [-1.258, -0.726, -6.419], [-3.774, 3.634, -6.422], [-2.515, 0.0, -5.901], [-3.773, -2.18, -5.907], [-5.034, -0.0, -5.907], [-3.774, 2.18, -5.906], [-1.255, 2.18, -5.906], [-5.033, -4.36, -5.908], [-2.516, 4.36, -5.908], [-2.515, 0.0, -4.36], [-3.777, 2.178, -4.363], [-3.776, -2.181, -4.364], [-1.258, 2.181, -4.364], [-5.035, -0.001, -4.365], [-2.516, 4.36, -4.365], [0.003, -0.001, -4.366], [-5.034, -1.454, -3.851], [-1.257, 5.088, -3.851], [-3.776, 0.724, -3.851], [-5.034, 2.907, -3.851], [-1.255, 0.726, -3.852], [-2.518, 2.905, -3.85], [-2.516, -1.454, -3.851], [-5.036, -1.454, -2.313], [-1.259, 5.088, -2.313], [-3.777, 0.727, -2.313], [-5.036, 2.907, -2.313], [-1.259, 0.727, -2.313], [-2.518, 2.907, -2.313], [-2.518, -1.454, -2.313], [-3.777, -0.727, -1.799], [-5.036, 1.454, -1.799], [-2.518, 1.454, -1.799], [-3.777, 3.634, -1.799], [-5.036, -2.907, -1.799], [-1.259, 3.634, -1.799], [-1.259, -0.727, -1.799], [-3.777, -0.727, -0.257], [-5.036, 1.454, -0.257], [-2.518, 1.454, -0.257], [-3.777, 3.634, -0.257], [-5.036, -2.907, -0.257], [-1.259, 3.634, -0.257], [-1.259, -0.727, -0.257], [-2.518, 0.0, 0.257], [-3.777, 2.18, 0.257], [-1.259, 2.18, 0.257], [-2.518, 4.361, 0.257], [-3.777, -2.18, 0.257], [-5.036, 0.0, 0.257], [-1.259, 6.541, 0.257], [-2.518, 0.0, 1.799], [-3.777, 2.18, 1.799], [-1.259, 2.18, 1.799], [-2.518, 4.361, 1.799], [-3.777, -2.18, 1.799], [-5.036, 0.0, 1.799], [-1.259, 6.541, 1.799], [-1.259, 0.727, 2.313], [-2.518, 2.907, 2.313], [-5.036, -1.454, 2.313], [-1.259, 5.088, 2.313], [-2.518, -1.454, 2.313], [-3.777, 0.727, 2.313], [-5.036, 2.907, 2.313], [-1.258, 0.722, 3.851], [-2.522, 2.904, 3.854], [-5.035, -1.459, 3.849], [-1.26, 5.085, 3.85], [-2.516, -1.457, 3.849], [-3.781, 0.726, 3.849], [-5.038, 2.904, 3.853], [-3.776, -0.729, 4.36], [-1.259, -0.731, 4.366], [-2.519, 1.447, 4.362], [-1.257, 3.63, 4.362], [-5.038, -2.91, 4.366], [-3.78, 3.634, 4.365], [-5.038, 1.45, 4.366], [-3.778, -0.728, 5.904], [-1.26, -0.73, 5.906], [-5.039, 1.454, 5.906], [-3.778, 3.633, 5.903], [-5.035, -2.909, 5.907], [-1.26, 3.633, 5.904], [-2.523, 1.452, 5.905], [-2.52, 4.359, 6.418], [-6.297, 2.179, 6.417], [-3.775, -2.182, 6.416], [-1.262, 2.177, 6.42], [-2.517, -0.003, 6.418], [-3.781, 2.182, 6.419], [-5.037, 0.0, 6.42], [-2.52, 4.355, 7.957], [-6.298, 2.178, 7.955], [-3.78, -2.179, 7.953], [-1.26, 2.177, 7.961], [-3.777, 2.173, 7.958], [-2.522, -0.006, 7.96], [-5.036, -0.006, 7.96], [-2.519, -1.461, 8.471], [-1.262, 0.723, 8.47], [-2.52, 2.903, 8.47], [-5.036, -1.458, 8.472], [-3.779, 0.721, 8.473], [-5.036, 2.907, 8.469], [-1.261, 5.084, 8.469], [-2.523, -1.454, 10.015], [-5.038, -1.457, 10.014], [-1.264, 0.725, 10.016], [-1.262, 5.087, 10.015], [-2.516, 2.906, 10.014], [-3.779, 0.726, 10.016], [-5.039, 2.903, 10.017], [-5.04, -2.91, 10.501], [-1.264, -0.729, 10.499], [-3.781, -0.728, 10.498], [-5.038, 1.45, 10.503], [-3.778, 3.631, 10.495], [-1.259, 3.634, 10.498], [-2.522, 1.453, 10.503], [-5.028, -2.914, 11.601], [-1.261, -0.731, 11.6], [-3.78, -0.735, 11.598], [-5.046, 1.457, 11.603], [-3.784, 3.631, 11.595], [-1.26, 3.643, 11.598], [-2.517, 1.452, 11.605], [-0.567, 0.549, 14.666], [-4.228, 0.172, 14.667], [-2.723, 3.532, 14.672], [-3.764, -2.218, 14.695], [-2.506, 1.417, 15.78], [-1.247, 5.052, 15.79], [-4.658, 2.438, 16.042], [-5.582, -1.588, 16.041], [-2.312, -0.957, 16.045], [-2.758, 3.539, 17.238], [-0.54, 0.575, 17.226], [-4.22, 0.139, 17.226], [-2.508, 1.416, 18.219], [-3.755, -2.217, 17.811], [-1.252, 5.052, 18.224], [-4.624, 2.266, 18.832], [-0.707, 2.828, 18.796], [-2.179, -0.843, 18.845], [-0.473, 0.634, 19.802], [-2.809, 3.554, 19.856], [-4.207, 0.05, 19.803], [-2.485, 1.343, 20.833], [-3.786, -2.209, 20.331], [-1.19, 5.09, 20.838], [-4.528, 2.304, 21.555], [-0.812, 2.863, 21.556], [-2.127, -0.938, 21.559], [-0.431, 0.636, 22.273], [-2.873, 3.578, 22.783], [-4.17, 0.019, 22.274], [-2.454, 1.317, 23.303], [-3.852, -2.189, 23.253], [-1.146, 5.094, 23.303], [-4.48, 2.211, 24.271], [-0.916, 2.901, 24.317], [-2.035, -0.896, 24.275], [-0.372, 0.675, 24.887], [-2.905, 3.589, 25.298], [-4.15, -0.049, 24.894]]}, "structure_relaxed_in_r2scan": {"lattice_angstrom": [[-1.259, 6.541, 0.0], [-5.035, -4.361, 0.0], [-0.556, -1.152, 40.924]], "species": ["Ni", "Ni", "Ni", "V", "V", "V", "Ni", "Ni", "Ni", "Ga", "Ga", "Ga", "H", "H", "H", "H", "H", "H", "H", "C", "C", "C", "C", "C", "C", "C", "C", "C", "C", "C", "C", "C", "C", "C", "C", "C", "C", "C", "C", "C", "C", "C", "C", "C", "C", "C", "C", "C", "C", "C", "C", "C", "C", "C", "C", "C", "C", "C", "C", "C", "C", "C", "C", "C", "C", "C", "C", "C", "C", "C", "C", "C", "C", "C", "C", "C", "C", "C", "C", "C", "C", "C", "C", "C", "C", "C", "C", "C", "C", "C", "C", "C", "C", "C", "C", "C", "C", "C", "C", "C", "C", "C", "C", "C", "C", "C", "C", "C", "C", "C", "C", "C", "C", "C", "C", "C", "C", "C", "C", "C", "C", "C", "C", "C", "C", "C", "C", "C", "C", "C", "C", "C", "C", "C", "C", "C", "C", "C", "C", "C", "C", "C", "C", "C", "C", "C", "C", "C", "C", "C", "C", "C", "C", "C", "C", "C", "C", "C", "C", "H", "H", "H", "H", "H", "H", "H", "Ga", "Ga", "Ga", "Ni", "Ni", "Ni", "V", "V", "V", "Ni", "Ni", "Ni", "Ga", "Ga", "Ga", "Ni", "Ni", "Ni", "V", "V", "V", "Ni", "Ni", "Ni", "Ga", "Ga", "Ga", "Ni", "Ni", "Ni", "V", "V", "V", "Ni", "Ni", "Ni", "Ga", "Ga", "Ga"], "cartesian_positions_angstrom": [[-3.351, -1.017, -15.077], [-1.884, 2.334, -15.046], [-5.531, 1.983, -15.047], [-3.804, 3.462, -13.901], [-1.442, 0.104, -13.901], [-5.513, -0.268, -13.913], [-4.848, -2.536, -13.602], [-3.587, 1.102, -13.603], [-2.34, 4.738, -12.546], [-1.869, 2.379, -12.495], [-3.356, -1.016, -12.504], [-5.547, 1.939, -12.496], [-5.04, -1.45, -9.564], [-1.264, 0.723, -9.562], [-1.269, 5.088, -9.561], [-5.042, 2.91, -9.565], [-3.784, 0.728, -9.566], [-2.525, 2.912, -9.564], [-2.519, -1.454, -9.568], [-5.041, -1.452, -8.46], [-1.265, 0.726, -8.458], [-1.266, 5.089, -8.457], [-5.043, 2.91, -8.461], [-2.526, 2.908, -8.459], [-3.784, 0.729, -8.462], [-2.523, -1.454, -8.463], [-1.266, 3.634, -7.974], [-5.043, -2.906, -7.975], [-5.042, 1.456, -7.976], [-3.784, 3.635, -7.973], [-2.524, 1.453, -7.974], [-3.78, -0.726, -7.975], [-1.266, -0.727, -7.973], [-1.264, 3.636, -6.424], [-3.783, -0.726, -6.424], [-5.042, -2.906, -6.425], [-5.042, 1.452, -6.425], [-2.523, 1.453, -6.423], [-1.263, -0.725, -6.424], [-3.782, 3.634, -6.424], [-2.523, -0.001, -5.912], [-3.782, -2.181, -5.912], [-5.041, -0.0, -5.909], [-3.783, 2.18, -5.912], [-1.264, 2.182, -5.912], [-5.039, -4.36, -5.91], [-2.523, 4.362, -5.912], [-2.522, 0.0, -4.37], [-3.78, 2.18, -4.369], [-3.781, -2.181, -4.369], [-1.264, 2.181, -4.369], [-5.04, -0.0, -4.367], [-2.522, 4.362, -4.369], [-0.004, 0.001, -4.368], [-5.039, -1.454, -3.856], [-1.263, 5.088, -3.855], [-3.78, 0.726, -3.856], [-5.038, 2.907, -3.856], [-1.263, 0.727, -3.856], [-2.522, 2.908, -3.855], [-2.522, -1.452, -3.856], [-5.036, -1.454, -2.313], [-1.259, 5.088, -2.313], [-3.777, 0.727, -2.313], [-5.036, 2.907, -2.313], [-1.259, 0.727, -2.313], [-2.518, 2.907, -2.313], [-2.518, -1.454, -2.313], [-3.777, -0.727, -1.799], [-5.036, 1.454, -1.799], [-2.518, 1.454, -1.799], [-3.777, 3.634, -1.799], [-5.036, -2.907, -1.799], [-1.259, 3.634, -1.799], [-1.259, -0.727, -1.799], [-3.777, -0.727, -0.257], [-5.036, 1.454, -0.257], [-2.518, 1.454, -0.257], [-3.777, 3.634, -0.257], [-5.036, -2.907, -0.257], [-1.259, 3.634, -0.257], [-1.259, -0.727, -0.257], [-2.518, 0.0, 0.257], [-3.777, 2.18, 0.257], [-1.259, 2.18, 0.257], [-2.518, 4.361, 0.257], [-3.777, -2.18, 0.257], [-5.036, 0.0, 0.257], [-1.259, 6.541, 0.257], [-2.518, 0.0, 1.799], [-3.777, 2.18, 1.799], [-1.259, 2.18, 1.799], [-2.518, 4.361, 1.799], [-3.777, -2.18, 1.799], [-5.036, 0.0, 1.799], [-1.259, 6.541, 1.799], [-1.259, 0.727, 2.313], [-2.518, 2.907, 2.313], [-5.036, -1.454, 2.313], [-1.259, 5.088, 2.313], [-2.518, -1.454, 2.313], [-3.777, 0.727, 2.313], [-5.036, 2.907, 2.313], [-1.257, 0.726, 3.856], [-2.515, 2.907, 3.857], [-5.033, -1.454, 3.856], [-1.257, 5.089, 3.854], [-2.515, -1.454, 3.855], [-3.775, 0.727, 3.856], [-5.033, 2.907, 3.854], [-3.773, -0.727, 4.369], [-1.256, -0.728, 4.37], [-2.515, 1.453, 4.369], [-1.256, 3.636, 4.369], [-5.033, -2.908, 4.367], [-3.776, 3.634, 4.366], [-5.034, 1.455, 4.368], [-3.771, -0.729, 5.911], [-1.255, -0.727, 5.912], [-5.032, 1.452, 5.91], [-3.772, 3.631, 5.909], [-5.032, -2.908, 5.91], [-1.254, 3.633, 5.911], [-2.514, 1.45, 5.912], [-2.513, 4.359, 6.424], [-6.29, 2.18, 6.427], [-3.772, -2.182, 6.424], [-1.256, 2.179, 6.425], [-2.514, -0.002, 6.426], [-3.772, 2.178, 6.426], [-5.029, -0.002, 6.422], [-2.512, 4.363, 7.968], [-6.29, 2.18, 7.97], [-3.772, -2.181, 7.966], [-1.255, 2.182, 7.968], [-3.772, 2.18, 7.97], [-2.511, -0.002, 7.969], [-5.03, -0.002, 7.965], [-2.514, -1.456, 8.481], [-1.254, 0.729, 8.482], [-2.513, 2.91, 8.481], [-5.03, -1.454, 8.482], [-3.771, 0.724, 8.481], [-5.03, 2.907, 8.481], [-1.251, 5.086, 8.482], [-2.511, -1.452, 10.03], [-5.029, -1.457, 10.032], [-1.252, 0.724, 10.032], [-1.254, 5.086, 10.033], [-2.511, 2.905, 10.031], [-3.769, 0.727, 10.031], [-5.028, 2.904, 10.03], [-5.028, -2.911, 10.516], [-1.252, -0.729, 10.521], [-3.771, -0.727, 10.514], [-5.029, 1.451, 10.516], [-3.77, 3.634, 10.511], [-1.252, 3.632, 10.517], [-2.51, 1.452, 10.52], [-5.026, -2.904, 11.62], [-1.254, -0.731, 11.625], [-3.771, -0.731, 11.618], [-5.03, 1.451, 11.62], [-3.772, 3.635, 11.615], [-1.248, 3.632, 11.621], [-2.51, 1.451, 11.623], [-0.552, 0.578, 14.626], [-4.23, 0.139, 14.626], [-2.741, 3.534, 14.634], [-3.758, -2.22, 14.675], [-2.512, 1.416, 15.734], [-1.251, 5.054, 15.736], [-4.656, 2.417, 16.033], [-5.619, -1.576, 16.045], [-2.297, -0.946, 16.034], [-2.748, 3.535, 17.209], [-0.567, 0.535, 17.178], [-4.215, 0.184, 17.178], [-2.496, 1.415, 18.207], [-3.779, -2.212, 17.718], [-1.239, 5.044, 18.208], [-4.626, 2.302, 18.758], [-0.688, 2.821, 18.779], [-2.201, -0.875, 18.762], [-0.474, 0.614, 19.776], [-2.798, 3.552, 19.818], [-4.191, 0.062, 19.777], [-2.478, 1.341, 20.835], [-3.775, -2.214, 20.214], [-1.18, 5.091, 20.836], [-4.514, 2.341, 21.529], [-0.812, 2.864, 21.53], [-2.139, -0.976, 21.53], [-0.439, 0.636, 22.219], [-2.881, 3.581, 22.847], [-4.177, 0.023, 22.22], [-2.464, 1.303, 23.279], [-3.858, -2.186, 23.239], [-1.145, 5.113, 23.28], [-4.453, 2.242, 24.3], [-0.933, 2.906, 24.281], [-2.029, -0.937, 24.301], [-0.38, 0.682, 24.848], [-2.876, 3.578, 25.343], [-4.158, -0.049, 24.848]]}}, {"contact_face": "(111)", "contact_strains_percent": [-5.3, -5.3], "area_angstrom2": 38.4, "formula": "C126H14Ga15Ni24V12", "electron_barrier_eV": 4.82, "hole_barrier_eV": 0.48, "interface_energy_J_per_m2": 0.04, "k_mesh": [6, 6, 1], "largest_force_eV_per_angstrom": 0.175, "relaxation_settled": true, "thickest_mixed_layer_angstrom": 0.0, "contact_atoms": 51, "contact_atoms_over_3.6_angstrom_from_the_semiconductors": 51, "structure_from_the_learned_potential": {"lattice_angstrom": [[-1.259, 6.541, 0.0], [-5.035, -4.361, 0.0], [-1.064, -2.608, 38.887]], "species": ["Ni", "Ni", "Ni", "V", "V", "V", "Ni", "Ni", "Ni", "Ga", "Ga", "Ga", "H", "H", "H", "H", "H", "H", "H", "C", "C", "C", "C", "C", "C", "C", "C", "C", "C", "C", "C", "C", "C", "C", "C", "C", "C", "C", "C", "C", "C", "C", "C", "C", "C", "C", "C", "C", "C", "C", "C", "C", "C", "C", "C", "C", "C", "C", "C", "C", "C", "C", "C", "C", "C", "C", "C", "C", "C", "C", "C", "C", "C", "C", "C", "C", "C", "C", "C", "C", "C", "C", "C", "C", "C", "C", "C", "C", "C", "C", "C", "C", "C", "C", "C", "C", "C", "C", "C", "C", "C", "C", "C", "C", "C", "C", "C", "C", "C", "C", "C", "C", "C", "C", "C", "C", "C", "C", "C", "C", "C", "C", "C", "C", "C", "C", "C", "C", "C", "C", "C", "C", "C", "C", "C", "C", "C", "C", "C", "C", "C", "C", "C", "C", "C", "H", "H", "H", "H", "H", "H", "H", "Ga", "Ga", "Ga", "Ni", "Ni", "Ni", "V", "V", "V", "Ni", "Ni", "Ni", "Ga", "Ga", "Ga", "Ni", "Ni", "Ni", "V", "V", "V", "Ni", "Ni", "Ni", "Ga", "Ga", "Ga", "Ni", "Ni", "Ni", "V", "V", "V", "Ni", "Ni", "Ni", "Ga", "Ga", "Ga"], "cartesian_positions_angstrom": [[-6.211, 1.688, -15.119], [-2.536, 2.125, -15.117], [-3.487, -1.451, -15.128], [-4.3, 0.595, -13.938], [-2.541, 4.322, -13.933], [-5.392, -2.556, -13.932], [-1.979, 0.061, -13.674], [-4.498, 2.968, -13.666], [-5.758, -0.668, -12.591], [-6.217, 1.72, -12.558], [-2.559, 2.097, -12.552], [-3.459, -1.459, -12.558], [-1.268, 5.088, -9.554], [-1.268, 0.727, -9.554], [-3.782, 0.72, -9.557], [-2.508, 2.911, -9.557], [-2.518, -1.452, -9.555], [-5.032, 2.907, -9.556], [-5.035, -1.447, -9.556], [-1.265, 5.089, -8.453], [-1.262, 0.727, -8.454], [-3.78, 0.727, -8.455], [-2.52, 2.904, -8.456], [-2.523, -1.452, -8.454], [-5.036, 2.906, -8.453], [-5.039, -1.452, -8.456], [-1.265, -0.726, -7.967], [-5.039, 1.452, -7.964], [-2.52, 1.451, -7.965], [-3.777, 3.635, -7.969], [-5.038, -2.905, -7.966], [-1.261, 3.634, -7.969], [-3.782, -0.726, -7.965], [-5.037, 1.451, -6.421], [-1.261, -0.726, -6.422], [-3.778, 3.634, -6.426], [-2.52, 1.453, -6.423], [-5.036, -2.908, -6.423], [-1.261, 3.633, -6.426], [-3.776, -0.73, -6.421], [-1.261, 2.18, -5.91], [-2.52, 4.359, -5.906], [-1.259, 6.54, -5.906], [-5.037, -0.004, -5.908], [-3.779, 2.18, -5.91], [-3.777, -2.184, -5.908], [-2.52, 0.001, -5.904], [-2.517, 4.357, -4.365], [-5.034, -0.001, -4.366], [-1.256, 2.178, -4.369], [-6.295, 2.177, -4.364], [-3.774, -2.181, -4.367], [-2.517, -0.0, -4.363], [-3.776, 2.177, -4.368], [-5.034, -1.456, -3.851], [-1.259, 5.084, -3.851], [-3.776, 0.725, -3.849], [-5.035, 2.906, -3.851], [-1.258, 0.727, -3.851], [-2.515, 2.902, -3.853], [-2.516, -1.455, -3.852], [-5.036, -1.454, -2.313], [-1.259, 5.088, -2.313], [-3.777, 0.727, -2.313], [-5.036, 2.907, -2.313], [-1.259, 0.727, -2.313], [-2.518, 2.907, -2.313], [-2.518, -1.454, -2.313], [-3.777, -0.727, -1.799], [-5.036, 1.454, -1.799], [-2.518, 1.454, -1.799], [-3.777, 3.634, -1.799], [-5.036, -2.907, -1.799], [-1.259, 3.634, -1.799], [-1.259, -0.727, -1.799], [-3.777, -0.727, -0.257], [-5.036, 1.454, -0.257], [-2.518, 1.454, -0.257], [-3.777, 3.634, -0.257], [-5.036, -2.907, -0.257], [-1.259, 3.634, -0.257], [-1.259, -0.727, -0.257], [-2.518, 0.0, 0.257], [-3.777, 2.18, 0.257], [-1.259, 2.18, 0.257], [-2.518, 4.361, 0.257], [-3.777, -2.18, 0.257], [-5.036, 0.0, 0.257], [-1.259, 6.541, 0.257], [-2.518, 0.0, 1.799], [-3.777, 2.18, 1.799], [-1.259, 2.18, 1.799], [-2.518, 4.361, 1.799], [-3.777, -2.18, 1.799], [-5.036, 0.0, 1.799], [-1.259, 6.541, 1.799], [-1.259, 0.727, 2.313], [-2.518, 2.907, 2.313], [-5.036, -1.454, 2.313], [-1.259, 5.088, 2.313], [-2.518, -1.454, 2.313], [-3.777, 0.727, 2.313], [-5.036, 2.907, 2.313], [-1.267, 0.731, 3.854], [-2.525, 2.909, 3.852], [-5.045, -1.452, 3.852], [-1.266, 5.089, 3.85], [-2.524, -1.453, 3.85], [-3.782, 0.727, 3.85], [-5.045, 2.91, 3.85], [-5.041, 1.455, 4.364], [-1.266, -0.724, 4.362], [-3.786, 3.634, 4.364], [-3.784, -0.727, 4.361], [-5.043, -2.905, 4.365], [-1.267, 3.636, 4.364], [-2.527, 1.457, 4.362], [-1.254, -0.731, 5.903], [-5.031, 1.451, 5.905], [-3.776, 3.631, 5.905], [-2.516, 1.452, 5.903], [-3.772, -0.732, 5.902], [-1.258, 3.63, 5.905], [-5.033, -2.911, 5.906], [-3.775, 2.177, 6.414], [-2.514, -0.004, 6.412], [-3.776, -2.183, 6.419], [-6.289, 2.176, 6.416], [-5.031, -0.003, 6.409], [-1.256, 2.177, 6.419], [-2.516, 4.357, 6.417], [-6.292, 2.178, 7.958], [-5.031, -0.005, 7.954], [-2.514, -0.002, 7.955], [-3.773, -2.182, 7.96], [-1.256, 2.181, 7.962], [-3.777, 2.177, 7.957], [-2.514, 4.36, 7.958], [-1.252, 5.084, 8.438], [-1.258, 0.726, 8.438], [-2.514, -1.454, 8.44], [-5.032, -1.456, 8.441], [-2.518, 2.904, 8.441], [-5.034, 2.906, 8.444], [-3.773, 0.722, 8.439], [-1.243, 5.094, 9.538], [-2.512, -1.458, 9.54], [-5.034, -1.454, 9.541], [-2.52, 2.899, 9.543], [-1.25, 0.727, 9.536], [-5.038, 2.907, 9.544], [-3.771, 0.723, 9.54], [-2.868, -2.414, 12.551], [-1.968, 1.147, 12.552], [-5.496, 0.145, 12.554], [-4.704, -4.009, 12.573], [-2.182, 3.261, 13.666], [-3.441, -0.374, 13.679], [-4.143, 1.905, 13.922], [-1.118, -0.907, 13.925], [-5.067, -2.121, 13.924], [-2.885, -2.439, 15.109], [-5.501, 0.182, 15.112], [-1.933, 1.139, 15.123], [-3.435, -0.378, 16.113], [-2.175, 3.261, 16.105], [-4.714, -4.001, 15.686], [-5.096, -1.949, 16.724], [-3.985, 1.852, 16.662], [-1.245, -1.019, 16.72], [-1.884, 1.121, 17.74], [-5.512, 0.268, 17.691], [-2.946, -2.503, 17.69], [-3.495, -0.423, 18.725], [-2.194, 3.332, 18.721], [-4.675, -4.015, 18.203], [-5.19, -1.998, 19.445], [-3.869, 1.809, 19.442], [-1.292, -0.922, 19.442], [-1.807, 1.095, 20.685], [-5.546, 0.29, 20.161], [-2.986, -2.5, 20.158], [-3.538, -0.42, 21.192], [-2.23, 3.354, 21.189], [-4.599, -4.042, 21.14], [-5.238, -1.901, 22.166], [-3.759, 1.77, 22.218], [-1.389, -0.971, 22.16], [-1.772, 1.081, 23.198], [-5.568, 0.361, 22.778], [-3.048, -2.544, 22.774]]}, "structure_relaxed_in_r2scan": {"lattice_angstrom": [[-1.259, 6.541, 0.0], [-5.035, -4.361, 0.0], [-1.07, -2.603, 38.838]], "species": ["Ni", "Ni", "Ni", "V", "V", "V", "Ni", "Ni", "Ni", "Ga", "Ga", "Ga", "H", "H", "H", "H", "H", "H", "H", "C", "C", "C", "C", "C", "C", "C", "C", "C", "C", "C", "C", "C", "C", "C", "C", "C", "C", "C", "C", "C", "C", "C", "C", "C", "C", "C", "C", "C", "C", "C", "C", "C", "C", "C", "C", "C", "C", "C", "C", "C", "C", "C", "C", "C", "C", "C", "C", "C", "C", "C", "C", "C", "C", "C", "C", "C", "C", "C", "C", "C", "C", "C", "C", "C", "C", "C", "C", "C", "C", "C", "C", "C", "C", "C", "C", "C", "C", "C", "C", "C", "C", "C", "C", "C", "C", "C", "C", "C", "C", "C", "C", "C", "C", "C", "C", "C", "C", "C", "C", "C", "C", "C", "C", "C", "C", "C", "C", "C", "C", "C", "C", "C", "C", "C", "C", "C", "C", "C", "C", "C", "C", "C", "C", "C", "C", "H", "H", "H", "H", "H", "H", "H", "Ga", "Ga", "Ga", "Ni", "Ni", "Ni", "V", "V", "V", "Ni", "Ni", "Ni", "Ga", "Ga", "Ga", "Ni", "Ni", "Ni", "V", "V", "V", "Ni", "Ni", "Ni", "Ga", "Ga", "Ga", "Ni", "Ni", "Ni", "V", "V", "V", "Ni", "Ni", "Ni", "Ga", "Ga", "Ga"], "cartesian_positions_angstrom": [[-6.211, 1.73, -15.049], [-2.562, 2.088, -15.049], [-3.488, -1.455, -15.074], [-4.289, 0.608, -13.897], [-2.585, 4.338, -13.909], [-5.394, -2.58, -13.896], [-1.989, 0.064, -13.602], [-4.508, 2.966, -13.603], [-5.754, -0.67, -12.55], [-6.225, 1.688, -12.496], [-2.548, 2.13, -12.496], [-3.481, -1.457, -12.5], [-1.258, 5.08, -9.556], [-1.263, 0.726, -9.566], [-3.782, 0.73, -9.561], [-2.518, 2.909, -9.562], [-2.516, -1.453, -9.56], [-5.035, 2.909, -9.563], [-5.037, -1.451, -9.558], [-1.261, 5.085, -8.452], [-1.262, 0.728, -8.462], [-3.78, 0.729, -8.458], [-2.52, 2.907, -8.458], [-2.521, -1.454, -8.455], [-5.035, 2.908, -8.459], [-5.038, -1.456, -8.455], [-1.261, -0.725, -7.972], [-5.038, 1.455, -7.97], [-2.52, 1.454, -7.972], [-3.778, 3.634, -7.97], [-5.037, -2.911, -7.971], [-1.261, 3.631, -7.968], [-3.78, -0.725, -7.971], [-5.037, 1.454, -6.422], [-1.261, -0.73, -6.423], [-3.78, 3.635, -6.422], [-2.52, 1.453, -6.424], [-5.037, -2.907, -6.423], [-1.26, 3.634, -6.42], [-3.777, -0.725, -6.422], [-1.261, 2.179, -5.909], [-2.52, 4.359, -5.909], [-1.262, 6.541, -5.912], [-5.036, 0.0, -5.909], [-3.778, 2.18, -5.912], [-3.779, -2.179, -5.91], [-2.517, 0.0, -5.909], [-2.518, 4.36, -4.366], [-5.037, 0.001, -4.367], [-1.26, 2.181, -4.366], [-6.295, 2.181, -4.369], [-3.777, -2.18, -4.367], [-2.518, -0.0, -4.366], [-3.78, 2.18, -4.369], [-5.036, -1.453, -3.854], [-1.26, 5.089, -3.854], [-3.777, 0.727, -3.854], [-5.037, 2.908, -3.854], [-1.259, 0.728, -3.854], [-2.521, 2.905, -3.854], [-2.517, -1.454, -3.854], [-5.036, -1.454, -2.313], [-1.259, 5.088, -2.313], [-3.777, 0.727, -2.313], [-5.036, 2.907, -2.313], [-1.259, 0.727, -2.313], [-2.518, 2.907, -2.313], [-2.518, -1.454, -2.313], [-3.777, -0.727, -1.799], [-5.036, 1.454, -1.799], [-2.518, 1.454, -1.799], [-3.777, 3.634, -1.799], [-5.036, -2.907, -1.799], [-1.259, 3.634, -1.799], [-1.259, -0.727, -1.799], [-3.777, -0.727, -0.257], [-5.036, 1.454, -0.257], [-2.518, 1.454, -0.257], [-3.777, 3.634, -0.257], [-5.036, -2.907, -0.257], [-1.259, 3.634, -0.257], [-1.259, -0.727, -0.257], [-2.518, 0.0, 0.257], [-3.777, 2.18, 0.257], [-1.259, 2.18, 0.257], [-2.518, 4.361, 0.257], [-3.777, -2.18, 0.257], [-5.036, 0.0, 0.257], [-1.259, 6.541, 0.257], [-2.518, 0.0, 1.799], [-3.777, 2.18, 1.799], [-1.259, 2.18, 1.799], [-2.518, 4.361, 1.799], [-3.777, -2.18, 1.799], [-5.036, 0.0, 1.799], [-1.259, 6.541, 1.799], [-1.259, 0.727, 2.313], [-2.518, 2.907, 2.313], [-5.036, -1.454, 2.313], [-1.259, 5.088, 2.313], [-2.518, -1.454, 2.313], [-3.777, 0.727, 2.313], [-5.036, 2.907, 2.313], [-1.259, 0.726, 3.854], [-2.519, 2.908, 3.854], [-5.035, -1.453, 3.853], [-1.258, 5.086, 3.854], [-2.516, -1.455, 3.854], [-3.777, 0.726, 3.853], [-5.037, 2.908, 3.854], [-5.035, 1.454, 4.366], [-1.257, -0.728, 4.368], [-3.778, 3.633, 4.369], [-3.774, -0.728, 4.367], [-5.036, -2.906, 4.368], [-1.258, 3.633, 4.368], [-2.518, 1.454, 4.366], [-1.256, -0.728, 5.911], [-5.033, 1.452, 5.909], [-3.776, 3.633, 5.912], [-2.517, 1.452, 5.909], [-3.774, -0.728, 5.91], [-1.258, 3.635, 5.911], [-5.034, -2.908, 5.911], [-3.775, 2.178, 6.423], [-2.515, -0.001, 6.422], [-3.774, -2.181, 6.423], [-6.291, 2.179, 6.422], [-5.033, -0.001, 6.422], [-1.258, 2.18, 6.422], [-2.516, 4.359, 6.424], [-6.294, 2.179, 7.969], [-5.035, -0.002, 7.971], [-2.517, -0.001, 7.97], [-3.776, -2.183, 7.971], [-1.258, 2.18, 7.97], [-3.776, 2.181, 7.971], [-2.516, 4.36, 7.972], [-1.258, 5.087, 8.457], [-1.258, 0.726, 8.456], [-2.516, -1.455, 8.458], [-5.034, -1.455, 8.46], [-2.516, 2.906, 8.457], [-5.037, 2.904, 8.458], [-3.776, 0.727, 8.456], [-1.262, 5.091, 9.561], [-2.515, -1.454, 9.563], [-5.034, -1.456, 9.564], [-2.515, 2.905, 9.561], [-1.252, 0.724, 9.56], [-5.038, 2.902, 9.561], [-3.778, 0.73, 9.56], [-2.872, -2.444, 12.54], [-1.94, 1.142, 12.547], [-5.49, 0.176, 12.541], [-4.7, -4.006, 12.594], [-2.171, 3.26, 13.649], [-3.432, -0.379, 13.65], [-4.096, 1.889, 13.954], [-1.131, -0.922, 13.943], [-5.062, -2.097, 13.943], [-2.858, -2.404, 15.095], [-5.504, 0.135, 15.095], [-1.933, 1.139, 15.12], [-3.442, -0.368, 16.125], [-2.186, 3.257, 16.125], [-4.678, -4.014, 15.617], [-5.091, -1.992, 16.655], [-3.999, 1.855, 16.683], [-1.218, -0.989, 16.654], [-1.886, 1.122, 17.736], [-5.53, 0.249, 17.69], [-2.95, -2.478, 17.69], [-3.505, -0.415, 18.75], [-2.207, 3.332, 18.75], [-4.687, -4.012, 18.12], [-5.205, -2.029, 19.443], [-3.875, 1.811, 19.443], [-1.286, -0.89, 19.443], [-1.804, 1.093, 20.766], [-5.543, 0.291, 20.135], [-2.986, -2.504, 20.134], [-3.541, -0.44, 21.194], [-2.22, 3.374, 21.194], [-4.605, -4.041, 21.149], [-5.273, -1.93, 22.231], [-3.751, 1.768, 22.203], [-1.4, -0.927, 22.231], [-1.812, 1.096, 23.268], [-5.564, 0.366, 22.76], [-3.049, -2.55, 22.76]]}}], "notes_on_the_results": {"notes": ["at hole barriers under 0.59 eV the Fermi level is inside r²SCAN's own valence band, whose holes may hold the barrier up", "the search could add or remove atoms at the chemical potentials given, as if from a reservoir, and the interface energy includes what that gained; had the two crystals been their only source, with pure elements left over, the same cells would give 0.55 J/m², or less if those elements reacted in turn"]}, "run_times": ["structure search with the learned potential PET-MAD, 3 runs (191 to 272 atoms): 1,534 to 1,957 s each on 16 vCPUs (AMD EPYC).", "r²SCAN relaxation in our DFT code, 2 runs (191 to 205 atoms): 161 to 599 s each on 16 vCPUs (AMD EPYC, Intel Xeon).", "r²SCAN single point in our DFT code, 2 runs (191 to 205 atoms): 1,843 to 2,226 s each on 16 vCPUs (Intel Xeon)."]}